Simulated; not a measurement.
{"material": "amorphous La₃₁Ge₂₇Ti₂₇Ta₁₅ oxide", "nominal_atomic_percent": {"Ge": 9.25, "La": 10.62, "O": 65.75, "Ta": 5.14, "Ti": 9.25}, "how_its_cells_were_made": "The learned potential PET-MAD-S 1.6 cooled 6 melts of about 99 atoms (starting temperature 3500 to 4200 K) at 77 to 91 K/ps, with its pressure corrected to DFT's, to 45% of their starting temperature, and then to 300 K in a few ps. VASP, in r²SCAN+rVV10 without spin, then relaxed each glass's atoms and volume at 0 K. Springs kept the hot anions from pairing. So fast a quench leaves more disorder than a real glass has, and the composition may really crystallise or unmix.", "cells": 6, "density": {"method": "The volume that VASP's r²SCAN+rVV10 gave after the learned potential's quench.", "known_error": "It was 4% from the measured density (root mean square) in 45 oxide glasses and dense films.", "g_per_cm3": 5.62}, "thermal_conductivity": {"method": "Calculated by the harmonic theory of Allen and Feldman, in r²SCAN+rVV10 without spin, by our plane-wave PAW DFT code. That relaxed each cell's atoms again at its volume, to 0.003 eV/Å, and found its force constants by perturbation theory, at 500 eV and Γ. They were interpolated to 4×4×4 wavevectors, with the long-ranged forces of the Born charges. A mode's diffusivity sums its couplings to the others by the heat flux, and we gave that sum's delta function a Gaussian's standard deviation of 1.1 meV, which is four spacings of the lower half of the modes. The modes have Bose–Einstein statistics, and the structure is frozen at every temperature. Anharmonicity, the long free paths of sound waves, any electrons' heat and a film's interfaces are left out.", "known_error": "It usually reads low, and it failed its check on films. For about 55 bulk oxide glasses at room temperature, it gave a median 0.8 of the measured value, and 0.65 to 1.1 for eight in ten. About a quarter of those were measured as diffusivities, which we multiplied by our own heat capacities. For 19 oxide and nitride films the median was 0.8 too, but that range was 0.5 to 1.6, and it predicted the changes between one laboratory's films no better than assuming none. In–Zn and In–Ga–Zn oxides read 0.45 to 0.75, and no oxide of Hf or Zr could be checked. Other temperatures are nearly unchecked, and the cold values can be much lower still, as Si₃N₄'s was at 100 K.", "numerical_tests": "In tests on three to fourteen oxide cells each, other k-points, a higher cutoff or HSE06 moved the value at 300 K by under 2%. Twice the atoms moved Al₂O₃'s by 2%, and SiO₂'s by −1 ± 8%. VASP's force constants, with our own sum, agreed within 3% in two cells.", "at_300_k_w_per_m_k": 0.71, "its_standard_error_over_the_cells": 0.02, "by_cell_at_300_k_w_per_m_k": {"1": 0.744, "2": 0.67, "3": 0.64, "4": 0.773, "5": 0.742, "6": 0.693}, "thermal_diffusivity_at_300_k_mm2_per_s": 0.309, "by_temperature_w_per_m_k": {"100 K": 0.368, "150 K": 0.499, "200 K": 0.594, "250 K": 0.661, "300 K": 0.71, "400 K": 0.773, "500 K": 0.809, "600 K": 0.831}}, "minimum_thermal_conductivity": {"method": "Cahill and Pohl's formula, for comparison, with the speeds of sound from Voigt's averages of VASP's r²SCAN+rVV10 elastic constants. For those a learned potential proposed how the ions follow a strain.", "known_error": "For about 75 oxides and nitrides, the value at 300 K was a median 1.0 times the measured one, and 0.7 to 1.6 for eight in ten. Such cells' Young's moduli average about a fifth under the measured ones, so the speeds are probably a tenth low.", "longitudinal_and_transverse_speeds_km_per_s": [4.84, 2.49], "at_300_k_w_per_m_k": 0.87, "at_high_temperature_w_per_m_k": 0.96}, "thermodynamics": {"method": "Our harmonic sums over the same r²SCAN+rVV10 modes of our DFT code, at constant volume.", "known_error": "They weren't checked against measurements. They leave out anharmonicity, expansion, the glass transition and the configurational entropy.", "heat_capacity_j_per_g_k": {"100 K": 0.177, "150 K": 0.261, "200 K": 0.325, "250 K": 0.373, "300 K": 0.409, "400 K": 0.456, "500 K": 0.483, "600 K": 0.5}, "vibrational_entropy_at_300_k_j_per_k_and_mole_of_atoms": 20.4, "zero_point_energy_mev_per_atom": 69.3}, "vibrations": {"method": "Our sums over the same harmonic r²SCAN+rVV10 modes and Allen–Feldman diffusivities of our DFT code, with the cells pooled. A participation ratio is 1 where all atoms share a mode's energy equally.", "known_error": "They weren't checked against measurements. In four cells of various glasses, VASP's wavenumbers agreed within about 5 cm⁻¹ (root mean square). So small a cell describes the lowest band poorly, and overstates a localised mode's participation ratio.", "columns": ["per cent of the modes", "their mean diffusivity in mm²/s", "per cent of the conductivity at 300 K", "their mean participation ratio at Γ", "per cent of the infrared intensity at Γ, by the Born charges of every cell"], "by_wavenumber_per_cm": {"0 to 50": [2.1, 0.729, 6.6, 0.19, 0.2], "50 to 100": [8.3, 0.453, 16.0, 0.22, 1.2], "100 to 150": [9.3, 0.365, 14.2, 0.3, 2.7], "150 to 200": [9.3, 0.303, 11.5, 0.41, 4.2], "200 to 250": [8.9, 0.279, 9.7, 0.43, 5.5], "250 to 300": [8.3, 0.276, 8.6, 0.41, 7.7], "300 to 350": [7.9, 0.285, 7.9, 0.38, 10.2], "350 to 400": [6.8, 0.27, 6.1, 0.35, 8.4], "400 to 450": [5.9, 0.252, 4.6, 0.33, 6.7], "450 to 500": [5.1, 0.223, 3.3, 0.28, 6.6], "500 to 550": [4.1, 0.195, 2.1, 0.21, 7.1], "550 to 600": [3.5, 0.215, 1.8, 0.18, 7.1], "600 to 650": [3.4, 0.252, 1.9, 0.19, 9.9], "650 to 700": [3.7, 0.248, 1.8, 0.19, 6.5], "700 to 750": [3.6, 0.242, 1.5, 0.2, 7.0], "750 to 800": [3.6, 0.241, 1.3, 0.2, 4.5], "800 to 850": [3.6, 0.182, 0.9, 0.14, 2.3], "850 to 900": [2.0, 0.112, 0.3, 0.1, 1.6], "900 to 950": [0.5, 0.061, 0.0, 0.07, 0.5], "950 to 1000": [0.1, 0.029, 0.0, 0.02, 0.1]}}, "dielectric_response": {"method": "Perturbation theory in r²SCAN+rVV10 by our DFT code, on a shifted 2×2×2 mesh, with the ions' part from the harmonic modes at Γ. One soft mode can dominate that part in a cell, so these are medians over every cell.", "known_error": "These weren't themselves checked against measurements. In 356 oxide cells both constants were a median 2% above those of a method in VASP, whose static constant erred by about 25% against measured oxides. That one was 1.6 to 1.8 times too high for five of nine films with much La or Zr, and only 0.4 to 0.6 of the four highest measured constants, those of Nb₂O₅, SrTa₂O₆, LaLuO₃ and a bismuth borate.", "electronic_dielectric_constant": 4.16, "static_dielectric_constant": 20.3, "mean_born_charges_e": {"Ge": 3.61, "La": 4.37, "O": -2.31, "Ta": 5.62, "Ti": 4.63}}, "run_times": ["r²SCAN+rVV10 relaxation, perturbation theory with a field and Allen–Feldman sums in our DFT code, 6 runs (99 to 100 atoms): 538 to 734 s each on 16 vCPUs (AMD EPYC)."]}